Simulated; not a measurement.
{"formula": "KLiTeI6", "space_group": "P312", "property": "relaxed structure and formation energy", "method": {"name": "r²SCAN+rVV10", "program": "our DFT code"}, "notes": ["A learned potential took the relaxation's first steps, and DFT finished it. No distortion of lower symmetry was looked for, except any that an order of spins or orbitals brings, so the crystal may be unstable against one.", "The values with spin–orbit coupling rest on a further run, with no atom moved. All the others leave it out. In our tests on six compounds, our DFT code and VASP differed by 0.01 eV per atom on average in the coupling's effect on the formation energy.", "The hull is built from a list of measured and predicted phases of these elements, in the same method. Most of those were relaxed by a learned potential and then loosely by DFT, which in a few left the potential's cell as it was.", "Our list of phases has no other structure of this formula, so none was compared.", "The gap of a halide in r²SCAN+rVV10 is typically 25 to 35% too narrow, by our tests.", "With spin–orbit coupling a gap in r²SCAN+rVV10 is usually too narrow, so it needn't be nearer the real one than the gap without."], "values": {"formation_energy_eV_per_atom": -0.725, "energy_above_hull_meV_per_atom": 55, "cohesive_energy_eV_per_atom": 2.25, "band_gap_eV": 2.05, "gap_is_direct": false, "least_direct_gap_eV": 2.06, "density_g_per_cm3": 4.2, "volume_Å3_per_atom": 41.1, "magnetic_order": "none", "formation_energy_with_spin_orbit_eV_per_atom": -0.713, "band_gap_with_spin_orbit_eV": 1.64, "least_direct_gap_with_spin_orbit_eV": 1.67, "dimensions_of_bonding": 3, "is_polar": false, "nearest_neighbours_Å": {"Li–I": 2.94, "Te–I": 2.96, "K–I": 3.44}, "neighbours": {"K": "6 I at 3.44 Å [KI₆ octahedron]", "Li": "6 I at 2.94 Å [LiI₆ octahedron, angles 85 to 97°]", "Te": "6 I at 2.96 Å [TeI₆ octahedron, angles 84 to 97°]", "I": "1 Li at 2.94 Å, 1 Te at 2.96 Å and 1 K at 3.44 Å"}, "lowest_mixture_of_other_formulas": [{"formula": "K2TeI6", "space_group": "P2_1/c", "share_of_atoms": 0.5, "formation_energy_eV_per_atom": -0.857, "structure_is_from": "the Materials Project"}, {"formula": "Li2TeI6", "space_group": "P-31c", "share_of_atoms": 0.5, "formation_energy_eV_per_atom": -0.702, "structure_is_by_analogy": true}], "energy_above_that_mixture_meV_per_atom": 55}, "structure": {"cell": {"a": 7.582, "c": 7.431}, "sites": [["K", "1a", 0, 0, 0], ["Li", "1d", "1/3", "2/3", 0.5], ["Te", "1f", "2/3", "1/3", 0.5], ["I", "6l", 0.0018, 0.3693, 0.7301]], "relaxed_in": "r²SCAN+rVV10", "before_relaxation": {"source": "a calculated one from the Alexandria database", "space_group": "P312", "cell": {"a": 7.7, "c": 7.854}, "sites": [["K", "1a", 0, 0, 0], ["Li", "1d", "1/3", "2/3", 0.5], ["Te", "1f", "2/3", "1/3", 0.5], ["I", "6l", 0.0003, 0.3699, 0.7188]]}}, "notes_on_the_results": {"notes": ["Through its 6 I, Li shares edges with 3 Te. Through its 6 I, Te shares edges with 3 Li. That count leaves out K.", "The formation energy is relative to bcc K, bcc Li, trigonal Te and solid I₂.", "No moments survive from a start with parallel spins.", "The band gap is indirect, from a point near k = (0.18, 0.18, 0.35) to a point near k = (0.33, 0.33, 0.2). At their nearest, the two edges' k-points lie 0.27 Å⁻¹ apart. The least direct gap lies at a point near k = (0.23, 0.23, 0.26). Here k is in the reciprocal axes of the conventional cell."], "on_the_method": {"known_error": "On compounds with a large volume per atom in our tests, it missed measured formation enthalpies by 0.06 eV per atom and volumes by 1.7% on average. Its competing phases and elements may have used any of our builds. Put on one zero, their energies agreed within 0.13 meV per atom in nine of ten, but about one magnetic run in fifty ended in another state."}}, "run_times": {"relaxation_and_ground_state": ["The learned potential PET-MAD, first guess at the structure, which DFT may not use (9 atoms): 12 s on 4 vCPUs (Intel Xeon).", "Our DFT code, r²SCAN+rVV10 single point, 2 runs (9 atoms, 3×3×3 k-mesh): 13 s and 29 s (spin-polarised) on 4 vCPUs (Intel Xeon).", "Our DFT code, r²SCAN+rVV10 relaxation, 2 runs (9 atoms, 3×3×3 k-mesh): 20 s (2 steps) and 31 s (7 steps) on 4 vCPUs (Intel Xeon).", "Our DFT code, r²SCAN+rVV10 relaxation (9 atoms, 5×5×5 k-mesh, 2 steps): 6 s on 16 vCPUs (AMD EPYC).", "Our DFT code, r²SCAN+rVV10 single point with band energies, 4 runs (9 atoms, 3×3×3 k-mesh): from 25 s (bands at 12 k-points) to 45 s (bands at 36 k-points) on 4 vCPUs (Intel Xeon), summing to 2.5 min.", "Our DFT code, r²SCAN+rVV10+SOC single point with band energies, 2 runs (9 atoms, 3×3×3 k-mesh): 16 s (bands at 13 k-points) and 1.7 min (with a search for the band edges over many further k-points) on 16 vCPUs (Intel Xeon).", "Together these used 50 vCPU-minutes."]}}